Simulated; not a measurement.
{"formula": "Pd2Pt3", "space_group": "I4/mmm", "property": "a calculation that gave no result", "of": {"calculation": "the phonons' Boltzmann equation", "settings": {"functional": "r2SCAN", "temperature": 300, "grain": 100}}, "method": {"name": "the phonons' Boltzmann equation, for the crystal as relaxed in r²SCAN", "program": "dft"}, "notes": ["The remaining notes are on the crystal's structure and ground state.", "r²SCAN can give a metal moments that are too large, or that the real one lacks, and can choose the wrong order."], "caution": "The crystal's structure or ground state is in some doubt; see the notes after the results.", "structure": {"cell": {"a": 2.774, "c": 19.675}, "sites": [["Pd", "4e", 0, 0, 0.4001], ["Pt", "2a", 0, 0, 0], ["Pt", "4e", 0, 0, 0.1997]], "relaxed_in": "r²SCAN", "starting_structure": "a calculated one from the Alexandria database"}, "ground_state": {"method": "r²SCAN", "program": "dft", "energy_above_hull_meV_per_atom": 13, "magnetic_order": "ferromagnetic"}, "notes_on_the_results": {"notes": ["The conductivity isn't settled, since in 2 of the first 2 pairs of displaced supercells the electrons settled with other magnetic moments than the crystal's at rest. The supercells have other k-points and another smearing than the ground state, which can change a metal's moments too.", "The remaining notes are on the crystal's structure and ground state.", "The moments vanish in a run with spin–orbit coupling, so the magnetic order that is given may exist only without it."]}, "run_times": {"this_calculation": ["Drawing of randomly displaced supercells: 1 s on 4 vCPUs (Intel Xeon).", "r²SCAN single point, 4 runs (30 atoms, spin-polarised): from 7.0 min (45 k-points) to 10 min (48 k-points) on 16 vCPUs (AMD EPYC), summing to 33 min.", "Together these used 8.7 vCPU-hours."]}}